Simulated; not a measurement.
{"formula": "LiGaAs2O7", "space_group": "C2", "property": "refractive index and optical absorption", "method": {"name": "r²SCAN by independent particles, moved to HSE06's gap, without excitons, local fields, phonons or spin–orbit coupling", "program": "dft", "known_error": "In our tests on 54 crystals with direct gaps over 1.2 eV, it missed the refractive index measured below the gap by 3% on average, while Abbe numbers were about a quarter too high, and absorption near the edge was often only half the measured."}, "notes": ["The remaining notes are on the crystal's structure and ground state.", "The gap in r²SCAN is typically 20 to 30% too narrow, by our tests."], "structure": {"cell": {"a": 6.654, "b": 8.191, "c": 4.703, "beta": 104.17}, "sites": [["Li", "2a", 0, 0, 0], ["Ga", "2a", 0, 0.3752, 0], ["As", "4c", 0.2151, 0.7152, 0.4065], ["O", "2b", 0, 0.8014, 0.5], ["O", "4c", 0.1067, 0.1946, 0.2736], ["O", "4c", 0.1631, 0.5308, 0.2633], ["O", "4c", 0.25, 0.3578, 0.8336]], "relaxed_in": "r²SCAN", "starting_structure": "a calculated one from the Materials Project"}, "values": {"refractive_index_at_long_wavelengths": 1.77, "electronic_permittivity": 3.13, "refractive_index_at_589_nm": 1.79, "refractive_index_at_589_nm_by_polarisation": {"at 8° from a": 1.76, "nearly perpendicular to the ab plane": 1.8, "along b": 1.81}, "birefringence_at_long_wavelengths": 0.046, "birefringence_at_589_nm": 0.047, "abbe_number": 51, "onset_of_direct_absorption_at_1_per_μm_eV": 5.29, "onset_above_band_gap_eV": 0.26, "onset_of_direct_absorption_at_10_per_μm_eV": 6.17, "direct_absorption_at_589_nm_per_μm": 0, "efficiency_of_an_ideal_solar_cell_0.5_μm_thick_by_direct_absorption_percent": 0.0}, "ground_state": {"method": "r²SCAN", "program": "dft", "energy_above_hull_meV_per_atom": 0, "magnetic_order": "none"}, "notes_on_the_results": {"notes": ["Every transition is moved up by 1.25 eV, which makes the least direct gap 5.13 eV, as in HSE06. The band gap in HSE06 is 5.03 eV, and without phonons nothing is absorbed between the two.", "The transition across r²SCAN's least direct gap, at Γ, is weak: its Kane energy 2|p|²/m is 0.93 eV, as a mean over polarisations. The first transition at that point whose mean Kane energy is 1 eV or more lies 0.27 eV higher.", "Some polarisation reaches 1 per μm at 5.16 eV, and at 5.54 eV all of them do, a spread of 0.38 eV. The first polarisation lies at 37° from c and the last at 31° from a, 70° apart.", "Up to 12 eV, the mean ε₂, smoothed, has peaks of 2.5 at 8.1 eV and 4.3 at 11.7 eV.", "The onsets share the error of HSE06's gap. In our tests on crystals other than halides to which it gave 4 to 6 eV, HSE06 missed 14 measured band gaps by 0.4 eV on average, nearly always too narrow, and 28 edges of absorption by as much, either way."]}, "run_times": {"this_property": ["HSE06 single point with band energies (11 atoms, 48 k-points, bands at 5 k-points): 18 s on 16 vCPUs (AMD EPYC).", "r²SCAN single point with independent-particle optics, 2 runs (11 atoms, 144 k-points): 14 s (1 k-point for the optics, 19 empty bands) and 3.1 min (30 empty bands) on 4 vCPUs (AMD EPYC).", "Together these used 18 vCPU-minutes."]}}